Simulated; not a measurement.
{"formula": "Nb2Co2In", "space_group": "Cmmm", "property": "magnetocrystalline anisotropy and orbital moments", "method": {"name": "r²SCAN with spin–orbit coupling, in the projected form, by second variation, summed by tetrahedra", "program": "dft", "known_error": "On 20 ferromagnetic metals in our tests, given their measured structures and orders, it had the measured easy direction for 16 and the anisotropy constant within a factor of two for 10, but another order can reverse its sign. r²SCAN has no unique form for spins that can tilt. On 60 random magnets with small cells, in the DFT code but with smearing, older PAW data and coarser k-meshes, the spin–orbit part in its multicollinear form, which we trust less, differed from the projected form's by a median of 21%, and had the other sign for 6. In the projected form, second variation came within 10% of self-consistent runs for 56 of the 58 of those that had both."}, "notes": ["In the calculated order, spins are opposed in all of the Co–Co pairs at 2.44 Å and in none at 3.09 Å. The real crystal's pattern can be another.", "The anisotropy is for 0 K, and includes the dipolar energy. We haven't tested the orbital moments against measurements.", "The remaining notes are on the crystal's structure and ground state.", "r²SCAN puts the magnetic metals Cr, Fe and Co too low in energy beside many of their compounds, so one that has been made can seem unstable, most of all where that element is among its competing phases.", "r²SCAN can give a metal moments that are too large, or that the real one lacks, and can choose the wrong order."], "caution": "Some of these results are doubtful; see the notes after them.", "values": {"anisotropy_constant_MJ_per_m3": 0.0089, "anisotropy_energy_meV_per_magnetic_atom": 0.0022, "hard_axis": "b", "direction_is_clear_of_the_k_point_error": false, "orbital_moments_μB": {"spins along c": {"Nb": 0.0, "Co": 0.056}, "spins along a": {"Nb": 0.008, "Co": 0.055}}}, "structure": {"cell": {"a": 3.921, "b": 13.253, "c": 3.088}, "sites": [["Nb", "4i", 0, 0.1469, 0], ["Co", "4j", 0, 0.3048, 0.5], ["In", "2c", 0.5, 0, 0.5]], "relaxed_in": "r²SCAN", "starting_structure": "a calculated one from the Alexandria database"}, "ground_state": {"method": "r²SCAN", "program": "dft", "energy_above_hull_meV_per_atom": 81, "magnetic_order": "antiferromagnetic"}, "notes_on_the_results": {"notes": ["Spin–orbit coupling is added to the collinear state by second variation. In r²SCAN the spin moments within atomic spheres are Nb ±0.09, Co ±1.12 μB.", "The easiest direction comes out as c. Spins along a cost 0.0022 meV per magnetic atom more, and along b, the hardest, 0.2357. The barrier between the first two is K = 0.009 MJ/m³, to within about 0.032 from the k-points and how they are summed. K is too near its error, so which direction is easier isn't settled.", "In meV per magnetic atom, the energy along a less that along c is made of +0.0071 from spin–orbit coupling in second variation with smearing, −0.0158 from removing the smearing and +0.0109 from the dipolar fields between the atoms (without a sample's shape). Half the change in each element's spin–orbit energy is Nb −0.0692, Co +0.0318, In +0.0442. That splits what two elements cause together equally between them, and would add up to the first part if second order were exact. The shares leave out what removing the smearing adds, so they are at best a rough guide to which element causes the anisotropy.", "Orbital moments are means over a site's atoms, projected on orthogonalised (Löwdin) atomic orbitals, in second variation, and positive where parallel to the atom's spin.", "The elements' parts nearly cancel, so second variation may be far off a self-consistent result.", "The dipolar part is summed over the spin density of the run without spin–orbit coupling. It leaves out each atom's field on itself, taking an atom to be all the points that lie nearest to it. With touching spheres as the atoms, it would be +0.0105 meV per magnetic atom, in place of +0.0109.", "In its projected form, r²SCAN sees the spin density only along the direction that is being tested, so a tilt of the spins away from that direction has no exchange field.", "The finest k-mesh has 2,400 points. The directions' energies are summed on it by tetrahedra, which have no smearing but converge more slowly with the k-mesh. The density, the spin and orbital moments and the elements' shares have a Gaussian smearing of 0.1 eV. The PAW data and the cutoff, of 561 eV, are the defaults of the DFT code."]}, "run_times": {"this_property": ["r²SCAN single point (10 atoms, 300 k-points, spin-polarised): 51 s on 4 vCPUs (Intel Xeon).", "NumPy and SciPy, dipolar sum over the spin density: 6 s on 4 vCPUs (Intel Xeon).", "r²SCAN single point with force-theorem magnetic anisotropy, continued from the converged state (10 atoms, 300 k-points, 2,400-point k-mesh for the non-self-consistent bands, spin-polarised): 14 min on 4 vCPUs (Intel Xeon).", "Together these used 59 vCPU-minutes."]}}